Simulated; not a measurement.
{"material": "amorphous Si₀.₆B₀.₄O₁.₈ on GaN", "family": "amorphous insulators on GaN and silicon carbide", "design": {"channel": "GaN", "host": "Si", "guest": "B", "share": 0.4, "nitrogen": 0}, "what": "one periodic stack of amorphous Si₀.₆B₀.₄O₁.₈ and GaN(0001), with two interfaces", "formula": "Ga120B18H18N120O90Si27", "method": "Quenched from the melt with the learned potential PET-MAD, and partly relaxed in r²SCAN with the channel's inner planes held. The barriers use this stack's line-up, HSE06 edges for the channel, and dielectric-dependent PBE0 edges for the vibrating glass. The channel is two mirrored halves, whose backs are capped with hydrogen and face each other across a gap.", "check_against_measurements": {"summary": "Barriers for holes were compared with 18 photoemission values from three groups, mostly of simple oxides on GaN. A change of insulator within one group's values was 0.63 eV off, against 1.03 eV for predicting no change, but among the metal oxides alone it was hardly better than predicting no change. Barriers for electrons failed the same check (1.6 eV off, no better than no change), and oxynitrides, the interface's own dipole and the other properties are unchecked.", "properties": {"barrier for holes": {"bar": "missed, with an error in a change of 0.63 eV, where 0.5 was allowed and predicting no change gives 1.03", "least_change_taken_as_resolved": "0.65 eV"}}, "failed": {"barrier for electrons": "an error in a change of 1.63 eV, against a bar of 0.50 and 1.60 for predicting no change"}}, "known_limit": "Against 12 measured cases on GaN and SiC, ten of this method's conduction edges were within about 0.8 eV, as often high as low. MgO's was about 3 eV too low, and that of an oxide of Al and Ti 1.5 eV too high. So a change in the barrier for electrons between insulators was no better than predicting none.", "caveats": ["By our own rule, a cell is partly crystallised if its cations' strongest Bragg peak is over half a perfect crystal's. Glassy ones have 0.15 to 0.4 of it, and some lie between.", "The hybrid's gaps of these glasses can miss those of real films by about 2 eV either way. Silica's is 9.9 eV against a measured 8.9 (Afanas'ev and Stesmans, 2000), and MgO's barriers on GaN are 2.3 eV for holes and 0.1 for electrons, against a measured 1.2 and 2.8 (Supardan and colleagues, 2019)."], "against_photoemission": "This very pair wasn't compared. In the check's SiO₂ on GaN, the barrier for holes is within 0.1 eV of the median of 2 series of measurements (whose values span 1.2 eV). This design may miss by another amount.", "quench_ps": 13.8, "partly_crystallised": false, "strongest_bragg_peak_of_the_cations": 0.16, "barriers_ev": {"electrons": 5.178, "holes": 2.062}, "r2scan_gap_at_one_k_point_ev": 0.526, "largest_force_left_ev_angstrom": 0.048, "structure_from_learned_potential": {"lattice_angstrom": [[9.567, 5.524, 0.0], [-9.567, 5.524, 0.0], [0.0, 0.0, 47.327]], "sites_fractional": [["Ga", 0.0043, 0.5094, 0.594], ["Ga", 0.1543, 0.8192, 0.5914], ["Ga", 0.0109, 0.0014, 0.5944], ["Ga", 0.1729, 0.3383, 0.5956], ["Ga", 0.3389, 0.6738, 0.5922], ["Ga", 0.337, 0.1699, 0.5942], ["Ga", 0.4987, 0.5044, 0.5924], ["Ga", 0.6719, 0.8413, 0.595], ["Ga", 0.5041, 0.013, 0.5926], ["Ga", 0.664, 0.3301, 0.5877], ["Ga", 0.8233, 0.6605, 0.5947], ["Ga", 0.826, 0.1602, 0.5928], ["N", 0.1713, 0.6657, 0.5776], ["N", 0.3217, 0.9926, 0.58], ["N", 0.1679, 0.1722, 0.5792], ["N", 0.3345, 0.5032, 0.5788], ["N", 0.5061, 0.8445, 0.5805], ["N", 0.5012, 0.338, 0.5797], ["N", 0.6638, 0.669, 0.5789], ["N", 0.8424, 0.0014, 0.5802], ["N", 0.669, 0.1705, 0.5764], ["N", 0.8324, 0.499, 0.58], ["N", 0.9913, 0.8245, 0.5801], ["N", 0.9977, 0.3348, 0.5832], ["Ga", 0.1678, 0.6667, 0.5371], ["Ga", 0.3314, 0.999, 0.5384], ["Ga", 0.1661, 0.1675, 0.5386], ["Ga", 0.333, 0.4998, 0.538], ["Ga", 0.5016, 0.835, 0.5387], ["Ga", 0.4987, 0.3339, 0.5376], ["Ga", 0.6663, 0.6672, 0.5383], ["Ga", 0.8348, 0.9993, 0.5388], ["Ga", 0.6671, 0.1663, 0.5363], ["Ga", 0.8344, 0.5012, 0.538], ["Ga", 0.9984, 0.8325, 0.5384], ["Ga", 0.0002, 0.3335, 0.5395], ["N", 0.0, 0.5, 0.5244], ["N", 0.1667, 0.8333, 0.5244], ["N", 0.0, 0.0, 0.5244], ["N", 0.1667, 0.3333, 0.5244], ["N", 0.3333, 0.6667, 0.5244], ["N", 0.3333, 0.1667, 0.5244], ["N", 0.5, 0.5, 0.5244], ["N", 0.6667, 0.8333, 0.5244], ["N", 0.5, 0.0, 0.5244], ["N", 0.6667, 0.3333, 0.5244], ["N", 0.8333, 0.6667, 0.5244], ["N", 0.8333, 0.1667, 0.5244], ["Ga", 0.0, 0.5, 0.4831], ["Ga", 0.1667, 0.8333, 0.4831], ["Ga", 0.0, 0.0, 0.4831], ["Ga", 0.1667, 0.3333, 0.4831], ["Ga", 0.3333, 0.6667, 0.4831], ["Ga", 0.3333, 0.1667, 0.4831], ["Ga", 0.5, 0.5, 0.4831], ["Ga", 0.6667, 0.8333, 0.4831], ["Ga", 0.5, 0.0, 0.4831], ["Ga", 0.6667, 0.3333, 0.4831], ["Ga", 0.8333, 0.6667, 0.4831], ["Ga", 0.8333, 0.1667, 0.4831], ["N", 0.1667, 0.6667, 0.4696], ["N", 0.3333, 1.0, 0.4696], ["N", 0.1667, 0.1667, 0.4696], ["N", 0.3333, 0.5, 0.4696], ["N", 0.5, 0.8333, 0.4696], ["N", 0.5, 0.3333, 0.4696], ["N", 0.6667, 0.6667, 0.4696], ["N", 0.8333, 1.0, 0.4696], ["N", 0.6667, 0.1667, 0.4696], ["N", 0.8333, 0.5, 0.4696], ["N", 0.0, 0.8333, 0.4696], ["N", 1.0, 0.3333, 0.4696], ["Ga", 0.1667, 0.6667, 0.4282], ["Ga", 0.3333, 1.0, 0.4282], ["Ga", 0.1667, 0.1667, 0.4282], ["Ga", 0.3333, 0.5, 0.4282], ["Ga", 0.5, 0.8333, 0.4282], ["Ga", 0.5, 0.3333, 0.4282], ["Ga", 0.6667, 0.6667, 0.4282], ["Ga", 0.8333, 1.0, 0.4282], ["Ga", 0.6667, 0.1667, 0.4282], ["Ga", 0.8333, 0.5, 0.4282], ["Ga", 0.0, 0.8333, 0.4282], ["Ga", 1.0, 0.3333, 0.4282], ["N", 0.0, 0.5, 0.4147], ["N", 0.1667, 0.8333, 0.4147], ["N", 0.0, 0.0, 0.4147], ["N", 0.1667, 0.3333, 0.4147], ["N", 0.3333, 0.6667, 0.4147], ["N", 0.3333, 0.1667, 0.4147], ["N", 0.5, 0.5, 0.4147], ["N", 0.6667, 0.8333, 0.4147], ["N", 0.5, 0.0, 0.4147], ["N", 0.6667, 0.3333, 0.4147], ["N", 0.8333, 0.6667, 0.4147], ["N", 0.8333, 0.1667, 0.4147], ["Ga", 0.0, 0.5, 0.3733], ["Ga", 0.1667, 0.8333, 0.3733], ["Ga", 0.0, 0.0, 0.3733], ["Ga", 0.1667, 0.3333, 0.3733], ["Ga", 0.3333, 0.6667, 0.3733], ["Ga", 0.3333, 0.1667, 0.3733], ["Ga", 0.5, 0.5, 0.3733], ["Ga", 0.6667, 0.8333, 0.3733], ["Ga", 0.5, 0.0, 0.3733], ["Ga", 0.6667, 0.3333, 0.3733], ["Ga", 0.8333, 0.6667, 0.3733], ["Ga", 0.8333, 0.1667, 0.3733], ["N", 0.1667, 0.6667, 0.3598], ["N", 0.3333, 1.0, 0.3598], ["N", 0.1667, 0.1667, 0.3598], ["N", 0.3333, 0.5, 0.3598], ["N", 0.5, 0.8333, 0.3598], ["N", 0.5, 0.3333, 0.3598], ["N", 0.6667, 0.6667, 0.3598], ["N", 0.8333, 1.0, 0.3598], ["N", 0.6667, 0.1667, 0.3598], ["N", 0.8333, 0.5, 0.3598], ["N", 0.0, 0.8333, 0.3598], ["N", 1.0, 0.3333, 0.3598], ["H", 0.3333, 1.0, 0.3383], ["H", 0.1667, 0.1667, 0.3383], ["H", 0.3333, 0.5, 0.3383], ["H", 0.5, 0.8333, 0.3383], ["H", 0.6667, 0.6667, 0.3383], ["H", 0.6667, 0.1667, 0.3383], ["H", 0.8333, 0.5, 0.3383], ["H", 0.0, 0.8333, 0.3383], ["H", 1.0, 0.3333, 0.3383], ["Ga", 0.0036, 0.5048, 0.0054], ["Ga", 0.1667, 0.844, 0.9998], ["Ga", 0.0003, 0.0078, 0.0024], ["Ga", 0.1733, 0.3362, 0.0005], ["Ga", 0.3324, 0.6633, 0.9986], ["Ga", 0.3437, 0.1735, 0.9993], ["Ga", 0.5066, 0.5011, 0.0023], ["Ga", 0.6632, 0.8298, 0.001], ["Ga", 0.4949, 0.9936, 0.9967], ["Ga", 0.6675, 0.3326, 0.9994], ["Ga", 0.835, 0.6741, 0.0032], ["Ga", 0.8423, 0.1586, 0.002], ["N", 0.1684, 0.6742, 0.0124], ["N", 0.3365, 0.0035, 0.0131], ["N", 0.1746, 0.1707, 0.0134], ["N", 0.3364, 0.4999, 0.014], ["N", 0.4956, 0.8298, 0.0127], ["N", 0.507, 0.3359, 0.0153], ["N", 0.6693, 0.6691, 0.0161], ["N", 0.8267, 0.9921, 0.0163], ["N", 0.6708, 0.1618, 0.0107], ["N", 0.8356, 0.5031, 0.0127], ["N", 0.0, 0.8399, 0.0153], ["N", 0.003, 0.3357, 0.0126], ["Ga", 0.1691, 0.6698, 0.055], ["Ga", 0.3345, 0.0012, 0.0543], ["Ga", 0.169, 0.1673, 0.0549], ["Ga", 0.3343, 0.5004, 0.055], ["Ga", 0.4995, 0.8333, 0.0542], ["Ga", 0.5003, 0.3334, 0.0555], ["Ga", 0.6667, 0.6674, 0.0562], ["Ga", 0.8319, 0.9979, 0.0564], ["Ga", 0.6658, 0.1648, 0.0538], ["Ga", 0.8318, 0.4998, 0.0554], ["Ga", 0.0004, 0.8345, 0.0559], ["Ga", 0.0006, 0.3325, 0.0557], ["N", 0.0, 0.5, 0.0684], ["N", 0.1667, 0.8333, 0.0684], ["N", 0.0, 0.0, 0.0684], ["N", 0.1667, 0.3333, 0.0684], ["N", 0.3333, 0.6667, 0.0684], ["N", 0.3333, 0.1667, 0.0684], ["N", 0.5, 0.5, 0.0684], ["N", 0.6667, 0.8333, 0.0684], ["N", 0.5, 0.0, 0.0684], ["N", 0.6667, 0.3333, 0.0684], ["N", 0.8333, 0.6667, 0.0684], ["N", 0.8333, 0.1667, 0.0684], ["Ga", 0.0, 0.5, 0.1098], ["Ga", 0.1667, 0.8333, 0.1098], ["Ga", 0.0, 0.0, 0.1098], ["Ga", 0.1667, 0.3333, 0.1098], ["Ga", 0.3333, 0.6667, 0.1098], ["Ga", 0.3333, 0.1667, 0.1098], ["Ga", 0.5, 0.5, 0.1098], ["Ga", 0.6667, 0.8333, 0.1098], ["Ga", 0.5, 0.0, 0.1098], ["Ga", 0.6667, 0.3333, 0.1098], ["Ga", 0.8333, 0.6667, 0.1098], ["Ga", 0.8333, 0.1667, 0.1098], ["N", 0.1667, 0.6667, 0.1233], ["N", 0.3333, 1.0, 0.1233], ["N", 0.1667, 0.1667, 0.1233], ["N", 0.3333, 0.5, 0.1233], ["N", 0.5, 0.8333, 0.1233], ["N", 0.5, 0.3333, 0.1233], ["N", 0.6667, 0.6667, 0.1233], ["N", 0.8333, 1.0, 0.1233], ["N", 0.6667, 0.1667, 0.1233], ["N", 0.8333, 0.5, 0.1233], ["N", 0.0, 0.8333, 0.1233], ["N", 1.0, 0.3333, 0.1233], ["Ga", 0.1667, 0.6667, 0.1646], ["Ga", 0.3333, 1.0, 0.1646], ["Ga", 0.1667, 0.1667, 0.1646], ["Ga", 0.3333, 0.5, 0.1646], ["Ga", 0.5, 0.8333, 0.1646], ["Ga", 0.5, 0.3333, 0.1646], ["Ga", 0.6667, 0.6667, 0.1646], ["Ga", 0.8333, 1.0, 0.1646], ["Ga", 0.6667, 0.1667, 0.1646], ["Ga", 0.8333, 0.5, 0.1646], ["Ga", 0.0, 0.8333, 0.1646], ["Ga", 1.0, 0.3333, 0.1646], ["N", 0.0, 0.5, 0.1782], ["N", 0.1667, 0.8333, 0.1782], ["N", 0.0, 0.0, 0.1782], ["N", 0.1667, 0.3333, 0.1782], ["N", 0.3333, 0.6667, 0.1782], ["N", 0.3333, 0.1667, 0.1782], ["N", 0.5, 0.5, 0.1782], ["N", 0.6667, 0.8333, 0.1782], ["N", 0.5, 0.0, 0.1782], ["N", 0.6667, 0.3333, 0.1782], ["N", 0.8333, 0.6667, 0.1782], ["N", 0.8333, 0.1667, 0.1782], ["Ga", 0.0, 0.5, 0.2195], ["Ga", 0.1667, 0.8333, 0.2195], ["Ga", 0.0, 0.0, 0.2195], ["Ga", 0.1667, 0.3333, 0.2195], ["Ga", 0.3333, 0.6667, 0.2195], ["Ga", 0.3333, 0.1667, 0.2195], ["Ga", 0.5, 0.5, 0.2195], ["Ga", 0.6667, 0.8333, 0.2195], ["Ga", 0.5, 0.0, 0.2195], ["Ga", 0.6667, 0.3333, 0.2195], ["Ga", 0.8333, 0.6667, 0.2195], ["Ga", 0.8333, 0.1667, 0.2195], ["N", 0.1667, 0.6667, 0.233], ["N", 0.3333, 1.0, 0.233], ["N", 0.1667, 0.1667, 0.233], ["N", 0.3333, 0.5, 0.233], ["N", 0.5, 0.8333, 0.233], ["N", 0.5, 0.3333, 0.233], ["N", 0.6667, 0.6667, 0.233], ["N", 0.8333, 1.0, 0.233], ["N", 0.6667, 0.1667, 0.233], ["N", 0.8333, 0.5, 0.233], ["N", 0.0, 0.8333, 0.233], ["N", 1.0, 0.3333, 0.233], ["H", 0.3333, 1.0, 0.2546], ["H", 0.1667, 0.1667, 0.2546], ["H", 0.3333, 0.5, 0.2546], ["H", 0.5, 0.8333, 0.2546], ["H", 0.6667, 0.6667, 0.2546], ["H", 0.6667, 0.1667, 0.2546], ["H", 0.8333, 0.5, 0.2546], ["H", 0.0, 0.8333, 0.2546], ["H", 1.0, 0.3333, 0.2546], ["O", 0.038, 0.6407, 0.6238], ["O", 0.366, 0.8907, 0.9119], ["Si", 0.6617, 0.5091, 0.9029], ["Si", 0.1407, 0.2926, 0.7997], ["O", 0.3844, 0.4913, 0.876], ["O", 0.7563, 0.6092, 0.6314], ["O", 0.7131, 0.0639, 0.6237], ["O", 0.64, 0.1712, 0.742], ["Si", 0.4613, 0.4393, 0.7976], ["O", 0.1089, 0.6464, 0.8324], ["O", 0.5898, 0.362, 0.7216], ["Si", 0.8415, 0.2596, 0.8631], ["O", 0.2757, 0.5977, 0.9631], ["O", 0.1229, 0.9267, 0.7111], ["O", 0.489, 0.5399, 0.634], ["O", 0.5578, 0.9788, 0.8545], ["O", 0.6326, 0.5266, 0.8706], ["O", 0.9197, 0.1723, 0.7236], ["O", 0.6206, 0.8718, 0.8129], ["O", 0.5407, 0.0656, 0.6655], ["B", 0.4567, 0.182, 0.8057], ["O", 0.2441, 0.0047, 0.8999], ["Si", 0.0759, 0.2564, 0.7367], ["O", 0.7945, 0.2483, 0.8961], ["B", 0.977, 0.0074, 0.7893], ["O", 0.9168, 0.168, 0.8587], ["O", 0.3114, 0.0248, 0.656], ["O", 0.9464, 0.5162, 0.6682], ["O", 0.677, 0.6497, 0.9184], ["O", 0.6582, 0.6667, 0.6788], ["O", 1.0, 0.6405, 0.9383], ["O", 0.8366, 0.7131, 0.963], ["Si", 0.7597, 0.7404, 0.7058], ["Si", 0.5207, 0.2613, 0.9427], ["O", 0.0582, 0.0586, 0.8761], ["O", 0.97, 0.1115, 0.9732], ["O", 0.7072, 0.2164, 0.8439], ["O", 0.0963, 0.1237, 0.793], ["O", 0.9745, 0.8847, 0.7818], ["O", 0.1015, 0.4077, 0.8148], ["O", 0.2499, 0.8556, 0.7542], ["O", 0.4006, 0.3751, 0.7029], ["O", 0.8509, 0.0032, 0.7956], ["O", 0.1713, 0.134, 0.678], ["Si", 0.0465, 0.7684, 0.7005], ["B", 0.7371, 0.8776, 0.8019], ["O", 0.6759, 0.6839, 0.7351], ["O", 0.3446, 0.552, 0.6784], ["B", 0.8552, 0.7596, 0.7861], ["O", 0.1174, 0.8777, 0.9647], ["O", 0.1295, 0.1261, 0.9292], ["B", 0.0174, 0.6355, 0.6524], ["O", 0.1705, 0.2531, 0.8348], ["Si", 0.3349, 0.5365, 0.6445], ["Si", 0.7112, 0.3238, 0.7277], ["Si", 0.6707, 0.6802, 0.9511], ["O", 0.1006, 0.6877, 0.7209], ["B", 0.4535, 0.2961, 0.7133], ["Si", 0.9903, 0.7792, 0.9442], ["O", 0.6863, 0.8095, 0.6323], ["Si", 0.9088, 0.5362, 0.7748], ["O", 0.1744, 0.3944, 0.7178], ["B", 0.5799, 0.1009, 0.8415], ["O", 0.8803, 0.6992, 0.7057], ["O", 0.434, 0.9311, 0.9609], ["O", 0.1999, 0.3978, 0.6328], ["O", 0.9279, 0.1993, 0.9277], ["B", 0.4349, 0.9811, 0.9342], ["Si", 0.363, 0.9449, 0.778], ["Si", 0.2119, 0.0944, 0.6479], ["Si", 0.5273, 0.5765, 0.8577], ["O", 0.346, 0.6752, 0.6308], ["O", 0.4952, 0.1293, 0.6213], ["B", 0.2487, 0.492, 0.9459], ["O", 0.5067, 0.1213, 0.9287], ["O", 0.8932, 0.4535, 0.8038], ["Si", 0.1053, 0.0133, 0.904], ["B", 0.4461, 0.0733, 0.6479], ["O", 0.1692, 0.3506, 0.9588], ["B", 0.8848, 0.2873, 0.9176], ["O", 0.3877, 0.1018, 0.7828], ["O", 0.3145, 0.2285, 0.6291], ["O", 0.3843, 0.2172, 0.9624], ["O", 0.5939, 0.7454, 0.8621], ["O", 0.4287, 0.5785, 0.7337], ["O", 0.1406, 0.1527, 0.7334], ["B", 0.6023, 0.0348, 0.7459], ["Si", 0.2622, 0.7759, 0.8366], ["O", 0.0642, 0.2974, 0.7685], ["Si", 0.3357, 0.476, 0.7081], ["O", 0.5024, 0.54, 0.825], ["O", 0.538, 0.3684, 0.9173], ["B", 0.5482, 0.5936, 0.7461], ["O", 0.7428, 0.7579, 0.7992], ["O", 0.4784, 0.115, 0.8285], ["O", 0.6709, 0.8172, 0.9624], ["O", 0.4987, 0.3197, 0.8069], ["O", 0.0768, 0.7576, 0.6673], ["O", 0.3732, 0.7228, 0.8415], ["Si", 0.7005, 0.119, 0.6544], ["B", 0.1443, 0.7249, 0.7481], ["Si", 0.0508, 0.1947, 0.9444], ["O", 0.9506, 0.4206, 0.8566], ["O", 0.3029, 0.3808, 0.7897], ["O", 0.5511, 0.5392, 0.9654], ["O", 0.3671, 0.1555, 0.7156], ["O", 0.1484, 0.3219, 0.8879], ["O", 0.0763, 0.6303, 0.7691], ["B", 0.8424, 0.3837, 0.6721], ["O", 0.7919, 0.2909, 0.6499], ["B", 0.293, 0.9166, 0.8914], ["O", 0.8321, 0.9088, 0.7064], ["Si", 0.0777, 0.2032, 0.862], ["O", 0.6644, 0.336, 0.9616], ["B", 0.2738, 0.4379, 0.8932], ["Si", 0.54, 0.8314, 0.8426], ["Si", 0.6558, 0.6626, 0.6446], ["O", 0.8219, 0.4312, 0.7499], ["O", 0.2882, 0.504, 0.919], ["O", 0.5483, 0.5264, 0.7702], ["O", 0.3102, 0.8658, 0.808], ["Si", 0.1995, 0.0929, 0.7093], ["O", 0.5086, 0.9588, 0.7668], ["O", 0.9834, 0.8632, 0.9173], ["Si", 0.0183, 0.4813, 0.8254], ["O", 0.0726, 0.9886, 0.6301], ["O", 0.6605, 0.9726, 0.7306], ["O", 0.7685, 0.0709, 0.6785], ["B", 0.9101, 0.519, 0.9244], ["O", 0.7884, 0.3355, 0.6982], ["O", 0.2591, 0.8569, 0.8654], ["O", 0.8077, 0.5093, 0.9075], ["O", 0.9371, 0.4137, 0.931], ["Si", 0.796, 0.0329, 0.7096], ["O", 0.8452, 0.6365, 0.7804]]}, "structure_after_r2scan": {"lattice_angstrom": [[9.567, 5.524, 0.0], [-9.567, 5.524, 0.0], [0.0, 0.0, 47.327]], "sites_fractional": [["Ga", 0.0035, 0.5093, 0.5939], ["Ga", 0.1542, 0.8196, 0.5922], ["Ga", 0.0115, 0.0003, 0.5941], ["Ga", 0.1732, 0.339, 0.5954], ["Ga", 0.3387, 0.6734, 0.5924], ["Ga", 0.336, 0.1709, 0.5935], ["Ga", 0.499, 0.5045, 0.5925], ["Ga", 0.6725, 0.8409, 0.5949], ["Ga", 0.5059, 0.0143, 0.5922], ["Ga", 0.661, 0.3258, 0.5898], ["Ga", 0.8224, 0.6587, 0.5944], ["Ga", 0.8273, 0.1602, 0.5926], ["N", 0.1713, 0.6663, 0.5777], ["N", 0.3226, 0.9933, 0.5803], ["N", 0.1672, 0.1723, 0.5789], ["N", 0.3351, 0.5037, 0.5787], ["N", 0.5063, 0.8444, 0.5806], ["N", 0.5016, 0.3385, 0.5795], ["N", 0.6635, 0.6686, 0.5787], ["N", 0.843, 0.0008, 0.5801], ["N", 0.6705, 0.1705, 0.5762], ["N", 0.83, 0.4958, 0.5803], ["N", 0.9913, 0.8234, 0.5799], ["N", 0.9984, 0.3352, 0.5829], ["Ga", 0.1679, 0.6669, 0.5374], ["Ga", 0.3312, 0.9988, 0.5386], ["Ga", 0.1659, 0.1677, 0.5385], ["Ga", 0.3333, 0.5, 0.5381], ["Ga", 0.5016, 0.835, 0.5389], ["Ga", 0.4996, 0.3344, 0.5379], ["Ga", 0.6662, 0.6671, 0.5383], ["Ga", 0.835, 0.9993, 0.5389], ["Ga", 0.6674, 0.1669, 0.5363], ["Ga", 0.8333, 0.5001, 0.5384], ["Ga", 0.9983, 0.8321, 0.5385], ["Ga", 0.0003, 0.3336, 0.5397], ["N", 0.0, 0.5, 0.5244], ["N", 0.1667, 0.8333, 0.5244], ["N", 0.0, 0.0, 0.5244], ["N", 0.1667, 0.3333, 0.5244], ["N", 0.3333, 0.6667, 0.5244], ["N", 0.3333, 0.1667, 0.5244], ["N", 0.5, 0.5, 0.5244], ["N", 0.6667, 0.8333, 0.5244], ["N", 0.5, 0.0, 0.5244], ["N", 0.6667, 0.3333, 0.5244], ["N", 0.8333, 0.6667, 0.5244], ["N", 0.8333, 0.1667, 0.5244], ["Ga", 0.0, 0.5, 0.4831], ["Ga", 0.1667, 0.8333, 0.4831], ["Ga", 0.0, 0.0, 0.4831], ["Ga", 0.1667, 0.3333, 0.4831], ["Ga", 0.3333, 0.6667, 0.4831], ["Ga", 0.3333, 0.1667, 0.4831], ["Ga", 0.5, 0.5, 0.4831], ["Ga", 0.6667, 0.8333, 0.4831], ["Ga", 0.5, 0.0, 0.4831], ["Ga", 0.6667, 0.3333, 0.4831], ["Ga", 0.8333, 0.6667, 0.4831], ["Ga", 0.8333, 0.1667, 0.4831], ["N", 0.1667, 0.6667, 0.4696], ["N", 0.3333, 1.0, 0.4696], ["N", 0.1667, 0.1667, 0.4696], ["N", 0.3333, 0.5, 0.4696], ["N", 0.5, 0.8333, 0.4696], ["N", 0.5, 0.3333, 0.4696], ["N", 0.6667, 0.6667, 0.4696], ["N", 0.8333, 1.0, 0.4696], ["N", 0.6667, 0.1667, 0.4696], ["N", 0.8333, 0.5, 0.4696], ["N", 0.0, 0.8333, 0.4696], ["N", 1.0, 0.3333, 0.4696], ["Ga", 0.1667, 0.6667, 0.4282], ["Ga", 0.3333, 1.0, 0.4282], ["Ga", 0.1667, 0.1667, 0.4282], ["Ga", 0.3333, 0.5, 0.4282], ["Ga", 0.5, 0.8333, 0.4282], ["Ga", 0.5, 0.3333, 0.4282], ["Ga", 0.6667, 0.6667, 0.4282], ["Ga", 0.8333, 1.0, 0.4282], ["Ga", 0.6667, 0.1667, 0.4282], ["Ga", 0.8333, 0.5, 0.4282], ["Ga", 0.0, 0.8333, 0.4282], ["Ga", 1.0, 0.3333, 0.4282], ["N", 0.0, 0.5, 0.4147], ["N", 0.1667, 0.8333, 0.4147], ["N", 0.0, 0.0, 0.4147], ["N", 0.1667, 0.3333, 0.4147], ["N", 0.3333, 0.6667, 0.4147], ["N", 0.3333, 0.1667, 0.4147], ["N", 0.5, 0.5, 0.4147], ["N", 0.6667, 0.8333, 0.4147], ["N", 0.5, 0.0, 0.4147], ["N", 0.6667, 0.3333, 0.4147], ["N", 0.8333, 0.6667, 0.4147], ["N", 0.8333, 0.1667, 0.4147], ["Ga", 0.0, 0.5, 0.3733], ["Ga", 0.1667, 0.8333, 0.3733], ["Ga", 0.0, 0.0, 0.3733], ["Ga", 0.1667, 0.3333, 0.3733], ["Ga", 0.3333, 0.6667, 0.3733], ["Ga", 0.3333, 0.1667, 0.3733], ["Ga", 0.5, 0.5, 0.3733], ["Ga", 0.6667, 0.8333, 0.3733], ["Ga", 0.5, 0.0, 0.3733], ["Ga", 0.6667, 0.3333, 0.3733], ["Ga", 0.8333, 0.6667, 0.3733], ["Ga", 0.8333, 0.1667, 0.3733], ["N", 0.1667, 0.6667, 0.3598], ["N", 0.3333, 1.0, 0.3598], ["N", 0.1667, 0.1667, 0.3598], ["N", 0.3333, 0.5, 0.3598], ["N", 0.5, 0.8333, 0.3598], ["N", 0.5, 0.3333, 0.3598], ["N", 0.6667, 0.6667, 0.3598], ["N", 0.8333, 1.0, 0.3598], ["N", 0.6667, 0.1667, 0.3598], ["N", 0.8333, 0.5, 0.3598], ["N", 0.0, 0.8333, 0.3598], ["N", 1.0, 0.3333, 0.3598], ["H", 0.3333, 1.0, 0.3383], ["H", 0.1667, 0.1667, 0.3383], ["H", 0.3333, 0.5, 0.3383], ["H", 0.5, 0.8333, 0.3383], ["H", 0.6667, 0.6667, 0.3383], ["H", 0.6667, 0.1667, 0.3383], ["H", 0.8333, 0.5, 0.3383], ["H", 0.0, 0.8333, 0.3383], ["H", 1.0, 0.3333, 0.3383], ["Ga", 0.0043, 0.504, 0.0034], ["Ga", 0.1653, 0.8405, 0.9994], ["Ga", 0.9955, 0.0066, 0.0019], ["Ga", 0.171, 0.3348, 0.999], ["Ga", 0.3287, 0.6603, 0.9978], ["Ga", 0.3416, 0.1711, 0.9987], ["Ga", 0.5049, 0.4992, 0.0018], ["Ga", 0.6621, 0.8274, 0.0002], ["Ga", 0.4939, 0.9909, 0.9964], ["Ga", 0.6664, 0.3314, 0.9989], ["Ga", 0.8342, 0.6721, 0.0029], ["Ga", 0.8406, 0.1568, 0.0009], ["N", 0.1676, 0.6724, 0.0128], ["N", 0.3351, 0.0014, 0.0127], ["N", 0.1717, 0.1693, 0.0127], ["N", 0.3346, 0.4975, 0.0135], ["N", 0.4941, 0.8262, 0.0123], ["N", 0.505, 0.3338, 0.0149], ["N", 0.6685, 0.6671, 0.0158], ["N", 0.8236, 0.9903, 0.0163], ["N", 0.6695, 0.1606, 0.0104], ["N", 0.8357, 0.5015, 0.0125], ["N", 0.9991, 0.8401, 0.0146], ["N", 0.0019, 0.3342, 0.0121], ["Ga", 0.1686, 0.6692, 0.0548], ["Ga", 0.3342, 0.0008, 0.054], ["Ga", 0.1688, 0.1675, 0.0544], ["Ga", 0.3339, 0.5, 0.0546], ["Ga", 0.4992, 0.8325, 0.0539], ["Ga", 0.5002, 0.3333, 0.0551], ["Ga", 0.6665, 0.6673, 0.0559], ["Ga", 0.8314, 0.9977, 0.0563], ["Ga", 0.6659, 0.1646, 0.0535], ["Ga", 0.8323, 0.4997, 0.055], ["Ga", 0.0003, 0.8348, 0.0554], ["Ga", 0.0006, 0.3327, 0.0551], ["N", 0.0, 0.5, 0.0684], ["N", 0.1667, 0.8333, 0.0684], ["N", 0.0, 0.0, 0.0684], ["N", 0.1667, 0.3333, 0.0684], ["N", 0.3333, 0.6667, 0.0684], ["N", 0.3333, 0.1667, 0.0684], ["N", 0.5, 0.5, 0.0684], ["N", 0.6667, 0.8333, 0.0684], ["N", 0.5, 0.0, 0.0684], ["N", 0.6667, 0.3333, 0.0684], ["N", 0.8333, 0.6667, 0.0684], ["N", 0.8333, 0.1667, 0.0684], ["Ga", 0.0, 0.5, 0.1098], ["Ga", 0.1667, 0.8333, 0.1098], ["Ga", 0.0, 0.0, 0.1098], ["Ga", 0.1667, 0.3333, 0.1098], ["Ga", 0.3333, 0.6667, 0.1098], ["Ga", 0.3333, 0.1667, 0.1098], ["Ga", 0.5, 0.5, 0.1098], ["Ga", 0.6667, 0.8333, 0.1098], ["Ga", 0.5, 0.0, 0.1098], ["Ga", 0.6667, 0.3333, 0.1098], ["Ga", 0.8333, 0.6667, 0.1098], ["Ga", 0.8333, 0.1667, 0.1098], ["N", 0.1667, 0.6667, 0.1233], ["N", 0.3333, 1.0, 0.1233], ["N", 0.1667, 0.1667, 0.1233], ["N", 0.3333, 0.5, 0.1233], ["N", 0.5, 0.8333, 0.1233], ["N", 0.5, 0.3333, 0.1233], ["N", 0.6667, 0.6667, 0.1233], ["N", 0.8333, 1.0, 0.1233], ["N", 0.6667, 0.1667, 0.1233], ["N", 0.8333, 0.5, 0.1233], ["N", 0.0, 0.8333, 0.1233], ["N", 1.0, 0.3333, 0.1233], ["Ga", 0.1667, 0.6667, 0.1646], ["Ga", 0.3333, 1.0, 0.1646], ["Ga", 0.1667, 0.1667, 0.1646], ["Ga", 0.3333, 0.5, 0.1646], ["Ga", 0.5, 0.8333, 0.1646], ["Ga", 0.5, 0.3333, 0.1646], ["Ga", 0.6667, 0.6667, 0.1646], ["Ga", 0.8333, 1.0, 0.1646], ["Ga", 0.6667, 0.1667, 0.1646], ["Ga", 0.8333, 0.5, 0.1646], ["Ga", 0.0, 0.8333, 0.1646], ["Ga", 1.0, 0.3333, 0.1646], ["N", 0.0, 0.5, 0.1782], ["N", 0.1667, 0.8333, 0.1782], ["N", 0.0, 0.0, 0.1782], ["N", 0.1667, 0.3333, 0.1782], ["N", 0.3333, 0.6667, 0.1782], ["N", 0.3333, 0.1667, 0.1782], ["N", 0.5, 0.5, 0.1782], ["N", 0.6667, 0.8333, 0.1782], ["N", 0.5, 0.0, 0.1782], ["N", 0.6667, 0.3333, 0.1782], ["N", 0.8333, 0.6667, 0.1782], ["N", 0.8333, 0.1667, 0.1782], ["Ga", 0.0, 0.5, 0.2195], ["Ga", 0.1667, 0.8333, 0.2195], ["Ga", 0.0, 0.0, 0.2195], ["Ga", 0.1667, 0.3333, 0.2195], ["Ga", 0.3333, 0.6667, 0.2195], ["Ga", 0.3333, 0.1667, 0.2195], ["Ga", 0.5, 0.5, 0.2195], ["Ga", 0.6667, 0.8333, 0.2195], ["Ga", 0.5, 0.0, 0.2195], ["Ga", 0.6667, 0.3333, 0.2195], ["Ga", 0.8333, 0.6667, 0.2195], ["Ga", 0.8333, 0.1667, 0.2195], ["N", 0.1667, 0.6667, 0.233], ["N", 0.3333, 1.0, 0.233], ["N", 0.1667, 0.1667, 0.233], ["N", 0.3333, 0.5, 0.233], ["N", 0.5, 0.8333, 0.233], ["N", 0.5, 0.3333, 0.233], ["N", 0.6667, 0.6667, 0.233], ["N", 0.8333, 1.0, 0.233], ["N", 0.6667, 0.1667, 0.233], ["N", 0.8333, 0.5, 0.233], ["N", 0.0, 0.8333, 0.233], ["N", 1.0, 0.3333, 0.233], ["H", 0.3333, 1.0, 0.2546], ["H", 0.1667, 0.1667, 0.2546], ["H", 0.3333, 0.5, 0.2546], ["H", 0.5, 0.8333, 0.2546], ["H", 0.6667, 0.6667, 0.2546], ["H", 0.6667, 0.1667, 0.2546], ["H", 0.8333, 0.5, 0.2546], ["H", 0.0, 0.8333, 0.2546], ["H", 1.0, 0.3333, 0.2546], ["O", 0.038, 0.6389, 0.624], ["O", 0.3793, 0.8865, 0.9113], ["Si", 0.6567, 0.4981, 0.9023], ["Si", 0.1486, 0.2797, 0.8], ["O", 0.387, 0.4907, 0.8773], ["O", 0.7538, 0.6056, 0.6308], ["O", 0.7173, 0.0656, 0.6237], ["O", 0.6501, 0.1775, 0.7433], ["Si", 0.467, 0.4336, 0.7979], ["O", 0.1148, 0.6367, 0.8321], ["O", 0.5963, 0.3637, 0.7207], ["Si", 0.8506, 0.2412, 0.8598], ["O", 0.2454, 0.5745, 0.9644], ["O", 0.1284, 0.9278, 0.7102], ["O", 0.4896, 0.541, 0.6339], ["O", 0.5569, 0.9722, 0.856], ["O", 0.6299, 0.517, 0.8699], ["O", 0.9266, 0.1717, 0.7234], ["O", 0.6202, 0.8691, 0.814], ["O", 0.5503, 0.0737, 0.6647], ["B", 0.4698, 0.1854, 0.8074], ["O", 0.2467, 0.991, 0.9024], ["Si", 0.0815, 0.2537, 0.7373], ["O", 0.7889, 0.2277, 0.8919], ["B", 0.9707, 0.9932, 0.7896], ["O", 0.9313, 0.1542, 0.8582], ["O", 0.3209, 0.0285, 0.6541], ["O", 0.9518, 0.5177, 0.6691], ["O", 0.6755, 0.6396, 0.9181], ["O", 0.6619, 0.6668, 0.6789], ["O", 0.9777, 0.6052, 0.941], ["O", 0.8321, 0.7041, 0.9627], ["Si", 0.7647, 0.7389, 0.706], ["Si", 0.5177, 0.2546, 0.9422], ["O", 0.0666, 0.0421, 0.8766], ["O", 0.9566, 0.1055, 0.9724], ["O", 0.7262, 0.1902, 0.8376], ["O", 0.0907, 0.1083, 0.7939], ["O", 0.9669, 0.8687, 0.7828], ["O", 0.1217, 0.4033, 0.8153], ["O", 0.2556, 0.8638, 0.755], ["O", 0.4054, 0.3757, 0.7023], ["O", 0.8444, 0.9911, 0.7937], ["O", 0.1763, 0.1327, 0.6774], ["Si", 0.0538, 0.7689, 0.7005], ["B", 0.7358, 0.8701, 0.8038], ["O", 0.6824, 0.6778, 0.7352], ["O", 0.3459, 0.5506, 0.6787], ["B", 0.8514, 0.7462, 0.7908], ["O", 0.1149, 0.8513, 0.9634], ["O", 0.1106, 0.0932, 0.9312], ["B", 0.0232, 0.6353, 0.6529], ["O", 0.1845, 0.2422, 0.8356], ["Si", 0.3356, 0.5366, 0.6449], ["Si", 0.7181, 0.3278, 0.7282], ["Si", 0.6678, 0.6729, 0.9505], ["O", 0.1104, 0.6932, 0.7214], ["B", 0.4596, 0.2977, 0.7129], ["Si", 0.9834, 0.754, 0.944], ["O", 0.6888, 0.808, 0.6319], ["Si", 0.9129, 0.5345, 0.7761], ["O", 0.1792, 0.3928, 0.7184], ["B", 0.5892, 0.0927, 0.8409], ["O", 0.8868, 0.7003, 0.7042], ["O", 0.4408, 0.9257, 0.9606], ["O", 0.2016, 0.3993, 0.6324], ["O", 0.9225, 0.1773, 0.9234], ["B", 0.4431, 0.9763, 0.9338], ["Si", 0.3692, 0.947, 0.7793], ["Si", 0.2175, 0.0946, 0.6474], ["Si", 0.5258, 0.5705, 0.8577], ["O", 0.3463, 0.6745, 0.6308], ["O", 0.5084, 0.1421, 0.6205], ["B", 0.2332, 0.4783, 0.9454], ["O", 0.5135, 0.1176, 0.9288], ["O", 0.9091, 0.4392, 0.8022], ["Si", 0.1028, 0.9908, 0.905], ["B", 0.4578, 0.0836, 0.6471], ["O", 0.1608, 0.3347, 0.9569], ["B", 0.871, 0.261, 0.9147], ["O", 0.3967, 0.1044, 0.7849], ["O", 0.3159, 0.23, 0.6284], ["O", 0.3795, 0.2062, 0.9615], ["O", 0.5975, 0.7394, 0.8625], ["O", 0.4362, 0.5789, 0.7337], ["O", 0.1472, 0.1517, 0.7331], ["B", 0.6091, 0.0397, 0.7468], ["Si", 0.2651, 0.7702, 0.837], ["O", 0.0709, 0.2904, 0.7693], ["Si", 0.3402, 0.4755, 0.7086], ["O", 0.4912, 0.531, 0.8255], ["O", 0.5302, 0.3584, 0.9166], ["B", 0.554, 0.5926, 0.7467], ["O", 0.7441, 0.7507, 0.8047], ["O", 0.4912, 0.1191, 0.8304], ["O", 0.6706, 0.8118, 0.9616], ["O", 0.5187, 0.325, 0.8076], ["O", 0.087, 0.7584, 0.6673], ["O", 0.3759, 0.7175, 0.8424], ["Si", 0.7101, 0.1216, 0.6547], ["B", 0.1489, 0.7332, 0.7489], ["Si", 0.0398, 0.1775, 0.9428], ["O", 0.9581, 0.4042, 0.8552], ["O", 0.3086, 0.3559, 0.7885], ["O", 0.5433, 0.5344, 0.9647], ["O", 0.3741, 0.1564, 0.7143], ["O", 0.1592, 0.3037, 0.8895], ["O", 0.0771, 0.6406, 0.7698], ["B", 0.8502, 0.3838, 0.6728], ["O", 0.8043, 0.2932, 0.6502], ["B", 0.2979, 0.9078, 0.8919], ["O", 0.8337, 0.9067, 0.7067], ["Si", 0.0914, 0.1892, 0.8627], ["O", 0.6608, 0.337, 0.9611], ["B", 0.2757, 0.4299, 0.8941], ["Si", 0.5419, 0.8266, 0.844], ["Si", 0.657, 0.6615, 0.6449], ["O", 0.8294, 0.4428, 0.7492], ["O", 0.2783, 0.5011, 0.9189], ["O", 0.553, 0.5284, 0.7712], ["O", 0.3169, 0.8643, 0.809], ["Si", 0.2061, 0.0935, 0.7089], ["O", 0.514, 0.962, 0.7673], ["O", 0.9826, 0.8333, 0.9157], ["Si", 0.0314, 0.4714, 0.8247], ["O", 0.0811, 0.9866, 0.6289], ["O", 0.6633, 0.9766, 0.7303], ["O", 0.7742, 0.0684, 0.6784], ["B", 0.8901, 0.4891, 0.9251], ["O", 0.7927, 0.3325, 0.6985], ["O", 0.2583, 0.8497, 0.866], ["O", 0.7991, 0.4911, 0.9065], ["O", 0.912, 0.3795, 0.9305], ["Si", 0.8001, 0.0325, 0.7101], ["O", 0.8392, 0.6204, 0.7866]]}, "definitions": "The barrier for holes is the channel's valence edge less the insulator's, and that for electrons is the insulator's conduction edge less the channel's. By our own rule, the glass's valence edge passes over one filled level for every 20 anions, which in oxides usually puts it 0.2 to 0.7 eV under the highest, and with nitrogen can put it further. Its conduction edge passes over up to as many empty levels that are spread over fewer than ten atoms.", "run_times": ["r²SCAN and HSE06 on the channel's crystal (4 atoms): 11 s on 16 vCPUs (Intel Xeon).", "melt, quench and vibrations of the glass with PET-MAD, 6 runs (126 atoms): 2,717 to 3,313 s each on 4 vCPUs (AMD EPYC).", "r²SCAN relaxation of the glass in the DFT code, 6 runs (126 atoms): 132 to 753 s each on 16 vCPUs (AMD EPYC, Intel Xeon).", "levels of the glass in the DFT code, once with HSE06 and twice with dielectric-dependent PBE0, 6 runs (126 atoms): 256 to 640 s each on 16 vCPUs (AMD EPYC, Intel Xeon).", "melt and quench of the insulator on the channel with PET-MAD, 10 runs (303 atoms): 799 to 2,002 s each on 16 vCPUs (AMD EPYC, Intel Xeon).", "r²SCAN relaxation of the stack in the DFT code, 10 runs (393 atoms): 283 to 807 s each on 16 vCPUs (AMD EPYC)."]}